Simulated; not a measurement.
{"formula": "Cu2CdSnTe4", "space_group": "I-42m", "property": "effective masses", "method": {"name": "r²SCAN+rVV10 without spin–orbit coupling or phonons, as the bare bands' conductivity masses, averaged over each edge's carriers at 300 K", "program": "The DFT code and BoltzTraP2 26.3.1"}, "notes": ["A carrier's mass is the harmonic mean over directions.", "The distance to the next band is the least at one k-point, among the states within 0.1 eV of the edge.", "Spin–orbit coupling on its heavy atoms can change the masses markedly.", "Spin–orbit coupling splits a degenerate valence top, and can make the holes' density-of-states mass lighter.", "The remaining notes are on the crystal's structure and ground state.", "r²SCAN+rVV10 puts Cu's and Ag's filled d levels too high, so such a compound's gap is typically 0.6 to 1.1 eV too narrow, and can close.", "With spin–orbit coupling a gap in r²SCAN+rVV10 is usually too narrow, so it needn't be nearer the real one than the gap without."], "caution": "Some of these results are doubtful; see the notes after them.", "structure": {"cell": {"a": 6.218, "c": 12.3}, "sites": [["Cu", "4d", 0, 0.5, 0.25], ["Cd", "2a", 0, 0, 0], ["Sn", "2b", 0, 0, 0.5], ["Te", "8i", 0.2479, 0.2479, 0.358]], "relaxed_in": "r²SCAN+rVV10", "starting_structure": "a calculated one from the Materials Project"}, "values": {"electron_mass_mₑ": 0.18, "electron_masses_by_direction_mₑ": {"in the ab plane": 0.17, "along c": 0.2}, "electron_density_of_states_mass_mₑ": 0.28, "effective_density_of_conduction_states_at_300_K_per_cm3": 3.8e+18, "conduction_bottom_at": "Γ", "distance_to_the_next_conduction_band_eV": 1.49, "hole_mass_mₑ": 0.54, "hole_masses_by_direction_mₑ": {"in the ab plane": 0.54, "along c": 0.52}, "hole_density_of_states_mass_mₑ": 1.3, "effective_density_of_valence_states_at_300_K_per_cm3": 3.6e+19, "valence_top_at": "Γ", "distance_to_the_next_valence_band_eV": 0.0}, "ground_state": {"method": "r²SCAN+rVV10", "program": "dft", "energy_above_hull_meV_per_atom": 12, "magnetic_order": "none"}, "notes_on_the_results": {"notes": ["Two bands meet at the valence top.", "The gap of these bands, 0.19 eV, is well under HSE06's with spin–orbit coupling, 0.46, so a light band's mass is probably too light."], "on_the_method": {"known_error": "These bands' gap is far from HSE06's, which our tests don't cover, and a light band's mass can then be off by a factor of two or more."}}, "run_times": {"this_property": ["r²SCAN+rVV10 single point with band energies (8 atoms, 5×5×5 k-mesh, bands at 30 k-points): 26 s on 4 vCPUs (AMD EPYC).", "r²SCAN+rVV10 single point with band energies, 5 runs (8 atoms, 5×5×5 k-mesh): from 23 s (bands at 124 k-points) to 27 s (bands at 320 k-points) on 16 vCPUs, summing to 2.0 min.", "BoltzTraP2, band interpolation and Boltzmann transport (8 atoms, 4 bands, 627 irreducible k-points): 17 s on 4 vCPUs (AMD EPYC).", "Together these used 36 vCPU-minutes."]}}